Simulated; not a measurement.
{"formula": "ZnSiO3", "space_group": "C2/c", "property": "electronic permittivity and Born charges", "method": {"name": "HSE06 perturbation theory, with the ions held, on the structure from r²SCAN", "program": "dft", "known_error": "In our tests of HSE06 on 19 crystals without moments, the electronic permittivity was typically 2% from the measured one, and at worst 35% too low."}, "notes": ["The indices and the reflectance, at normal incidence, hold well below the gap and above the vibrations, and the polarisability is by Clausius and Mossotti's relation. A single permittivity is a mean over directions, and the single index and the reflectance follow from the mean electronic permittivity. The principal indices are listed lowest first, and the birefringence is their spread.", "Tensors have x along a and y in the plane of a and b, and a Born tensor is that of the atom at its site's listed position, with a row for each direction of the field. An element's sites are numbered in the structure's order.", "The structure's stability wasn't tested in HSE06.", "The remaining notes are on the crystal's structure and ground state.", "The measured crystal that matches it was made under high pressure, and may be only metastable at normal pressure.", "The gap in r²SCAN is typically 20 to 30% too narrow, by our tests."], "structure": {"cell": {"a": 9.8, "b": 9.204, "c": 5.294, "beta": 111.73}, "sites": [["Zn", "4e", 0, 0.109, 0.25], ["Zn", "4e", 0, 0.7661, 0.25], ["Si", "8f", 0.1976, 0.4154, 0.2334], ["O", "8f", 0.1207, 0.2606, 0.1253], ["O", "8f", 0.1231, 0.0865, 0.644], ["O", "8f", 0.1448, 0.4735, 0.4737]], "relaxed_in": "r²SCAN", "starting_structure": "a calculated one from the Materials Project"}, "values": {"electronic_permittivity": 2.93, "refractive_index": 1.71, "principal_refractive_indices": [1.696, 1.696, 1.741], "birefringence": 0.045, "reflectance_below_the_gap": 0.069, "electronic_polarisability_Å3_per_formula_unit": 5.18, "electronic_permittivity_tensor": [[2.88, 0, 0.01], [0, 2.88, 0], [0.01, 0, 3.03]], "born_charges_e": [{"site": "Zn1", "mean": 2.33, "tensor": [[2.19, 0, -0.09], [0, 2.39, 0], [-0.12, 0, 2.41]]}, {"site": "Zn2", "mean": 2.1, "tensor": [[1.98, 0, 0.04], [0, 1.98, 0], [0.03, 0, 2.32]]}, {"site": "Si", "mean": 3.35, "tensor": [[3.4, 0.36, 0.07], [-0.05, 3.16, 0.21], [0.08, 0.21, 3.49]]}, {"site": "O1", "mean": -1.81, "tensor": [[-1.58, -0.59, -0.14], [-0.52, -2.06, -0.36], [-0.12, -0.26, -1.78]]}, {"site": "O2", "mean": -1.9, "tensor": [[-2.31, 0.06, -0.26], [0.13, -1.59, 0.02], [-0.28, -0.02, -1.81]]}, {"site": "O3", "mean": -1.85, "tensor": [[-1.59, 0.25, 0.36], [0.25, -1.69, -0.68], [0.37, -0.73, -2.27]]}]}, "measured": ["Measured on ZnSiO3 (amorphous): refractive index 1.65 (at 589 nm)."], "ground_state": {"method": "r²SCAN", "program": "dft", "energy_above_hull_meV_per_atom": 28, "magnetic_order": "none"}, "notes_on_the_results": {"notes": ["The remaining notes are on the crystal's structure and ground state.", "The crystal's relaxation began in space group P2_1/c with 40 atoms in the primitive cell, and ended within 0.03 Å of the higher symmetry of space group C2/c."]}, "run_times": {"this_property": ["HSE06 single point (20 atoms, 12 k-points): 10 s on 16 vCPUs (AMD EPYC).", "HSE06 DFPT permittivity and Born charges with their ground state (20 atoms, 12 k-points): 3.1 min on 16 vCPUs (AMD EPYC).", "Together these used 53 vCPU-minutes."]}}